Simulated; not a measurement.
{"formula": "Ca5Ge3O11", "space_group": "P-1", "property": "point defect", "of": {"defect": "interstitial Ca"}, "method": {"name": "r²SCAN supercell at one k-point, searched from several starting structures in PBEsol, relaxed in VASP, given its energies by single points in our DFT code, corrected for its size, and set against HSE06's band edges", "program": "VASP 6.6.1 for the supercells' structures, with our DFT code for their energies, our DFT code for the band edges and the permittivity, and pydefect 0.10.1 for the correction", "known_error": "This sort of defect wasn't checked systematically, but donors' levels deeper than 0.1 eV were 0.4 eV from measured ones on average, and anion vacancies' 0.6 eV; formation energies were 0.5 eV off for Schottky and Frenkel pairs, nearly all in halides, and a like calculation of neutral oxygen vacancies was 0.8 eV off. All those tests but the oxygen vacancies' had VASP's energies for the supercells, and not our DFT code's. The cells weren't relaxed again in our DFT code, which would usually change the energies only slightly."}, "notes": ["Charges from +2 to 0 were calculated, in a supercell of 114 atoms whose images lie 10.9 Å apart. There, at one mean-value k-point, away from Γ, VASP relaxed seven defect structures with PBEsol, and then, with r²SCAN, the best at each charge that the defect held. A relaxation stops, often at its first step in the second functional, once it is predicted to gain under 4 meV more in the first or 8 meV in the second, and that gain is counted. One that runs out of steps may have up to 50 meV left. The size correction (after Kumagai and Oba) uses a static permittivity of 8.8 to 12.8 by axis.", "Only its likeliest places were calculated, so a lower one may have been missed. Only the nearest neighbours are listed, so longer bonds may be left out. HSE06 often makes so wide a gap too narrow, by a few tenths of an eV or, in the widest, by over 2 eV, so levels may lie further from one edge or both than is given, and one just inside the true gap may be missed. The edges' error also passes into the formation energies of charged states, and of those with a shallow or localised carrier.", "The remaining notes are on the crystal's structure and ground state.", "The gap in r²SCAN is typically 20 to 30% too narrow, by our tests."], "caution": "Some of these results are doubtful; see the notes after them.", "values": {"host_band_gap_eV": 5.19, "stable_charges": [2, 0], "further_charges_may_be_stable": true, "transition_levels": [{"charges": "+2/0", "above_valence_band_eV": 3.73, "below_conduction_band_eV": 1.46}], "formation_energy_with_fermi_level_at_valence_band_top_eV": {"+2": -2.54, "+1": 1.82, "0": 4.93}, "formation_energy_with_fermi_level_in_mid_gap_eV": 2.65, "growth_for_these_energies": {"favours_the_defect": "most", "chemical_potentials_from_elements_at_0_K_eV": {"Ca": -4.08}, "in_equilibrium_with": ["the phases into which the crystal would decompose, in its place", "elemental Ge", "solid CaGeO₃ from the Materials Project", "solid Ca₂GeO₄ from the Materials Project"]}, "opposite_growth": {"chemical_potentials_from_elements_at_0_K_eV": {"Ca": -5.84}, "in_equilibrium_with": ["the phases into which the crystal would decompose, in its place", "O₂ gas at 1000 K and 1 bar", "solid CaGeO₃ from the Materials Project", "solid Ca₂GeO₄ from the Materials Project"], "adds_to_formation_energy_eV": 1.77}}, "structure": {"cell": {"a": 6.96, "b": 6.981, "c": 11.019, "alpha": 85.45, "beta": 84.47, "gamma": 77.53}, "sites": [["Ca", "2i", 0.0032, 0.0325, 0.2431], ["Ca", "2i", 0.0747, 0.4506, 0.7536], ["Ca", "2i", 0.2887, 0.7009, 0.0044], ["Ca", "2i", 0.318, 0.6743, 0.4931], ["Ca", "2i", 0.4596, 0.0947, 0.7681], ["Ge", "2i", 0.1939, 0.1828, 0.4636], ["Ge", "2i", 0.2059, 0.2142, 0.0159], ["Ge", "2i", 0.4542, 0.4263, 0.2675], ["O", "2i", 0.0107, 0.6859, 0.8946], ["O", "2i", 0.0251, 0.7118, 0.6051], ["O", "2i", 0.1319, 0.1533, 0.8766], ["O", "2i", 0.1645, 0.1579, 0.621], ["O", "2i", 0.248, 0.5779, 0.2117], ["O", "2i", 0.2834, 0.9664, 0.3873], ["O", "2i", 0.2924, 0.9941, 0.1025], ["O", "2i", 0.3658, 0.3414, 0.4237], ["O", "2i", 0.3742, 0.3612, 0.9633], ["O", "2i", 0.3991, 0.7788, 0.7956], ["O", "2i", 0.4085, 0.4274, 0.6696]], "relaxed_in": "r²SCAN", "starting_structure": "a measured one from the Crystallography Open Database"}, "ground_state": {"method": "r²SCAN", "program": "our DFT code", "energy_above_hull_meV_per_atom": 10, "magnetic_order": "none"}, "notes_on_the_results": {"notes": ["Aligned by the mean electrostatic potential, HSE06's valence-band top lies 0.76 eV below r²SCAN's, and its conduction-band bottom 0.31 eV above r²SCAN's, whose gap is 4.11 eV with the supercell's settings. Unless it is said below, a deep level stays put while those edges move, so its depth changes by that edge's shift.", "The formation energies and levels are from single points in our DFT code with r²SCAN, at the same k-point, on the structures that VASP relaxed: the perfect cell's and the defect's at charges of +2, +1 and 0. The elements' energies are our DFT code's too, as the chemical potentials are. The structures, the spins and the orbitals that decide which states count are VASP's. So are r²SCAN's own gap and band edges above.", "The level (+2/0) takes more than one electron at once (negative U), and there the charge +1 lies 0.62 eV higher.", "At a charge of +2, it has 7 O at 2.26 to 2.58 Å and 2 Ge at 2.71 Å, and one Ge atom has moved 1.2 Å away from it. At a charge of 0, it has 7 O at 2.19 to 2.60 Å, and one O atom has moved 1.3 Å off its site.", "These energies put the crystal 10 meV per atom above its competing phases of other formulas, which is within the functional's error, so it is taken as level with them, which narrows the chemical potentials' range or fixes them. From its element at 0 K, whatever else that would form, it costs 4.08 eV less.", "No run was made at a negative charge, since the search stops where PBEsol shows no level of the defect's own for more electrons, so such a state isn't ruled out.", "O₂ is taken as no richer than at 1000 K and 1 bar, and all else is at 0 K. With the Fermi level less than 1.27 eV above the valence-band top its energy is below zero, so it would form until it had pushed the Fermi level back."]}, "run_times": {"this_property": ["Our DFT code, r²SCAN single point (38 atoms, 18 k-points): 9 s on 16 vCPUs (AMD EPYC).", "Our DFT code, r²SCAN single point, 4 runs (1 k-point): from 90 s (114 atoms) to 3.5 min (115 atoms, spin-polarised, charged cell) on 4 vCPUs (Intel Xeon), summing to 9.4 min.", "Our DFT code, HSE06 single point with band energies (38 atoms, 12 k-points, bands at 2 k-points): 4.3 min on 16 vCPUs (AMD EPYC).", "Our DFT code, r²SCAN single point with band energies (38 atoms, 48 k-points, bands at 4 k-points): 20 s on 16 vCPUs (AMD EPYC).", "Our DFT code, r²SCAN DFPT Γ-point phonons, permittivity and Born charges with their ground state (38 atoms, 18 k-points, further k-points of its own for the field's response): 2.5 min on 16 vCPUs (AMD EPYC).", "pydefect, finite-size charge corrections, 7 runs: 2 to 3 s each on 4 vCPUs, summing to 19 s.", "Its runs, timed or not, include those on the perfect crystal, and any on an element, but not those behind its hull of competing phases."]}}